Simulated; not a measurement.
{"material": "amorphous Zr₇₀La₁₆Si₁₄ oxide", "nominal_atomic_percent": {"La": 5.48, "O": 65.75, "Si": 4.79, "Zr": 23.97}, "how_its_cells_were_made": "The learned potential PET-MAD-S 1.6 cooled 6 melts of about 101 atoms (starting temperature 3600 to 4100 K) at 78 to 90 K/ps, with its pressure corrected to DFT's, to 45% of their starting temperature, and then to 300 K in a few ps. VASP, in r²SCAN+rVV10 without spin, then relaxed each glass's atoms and volume at 0 K. Springs kept the hot anions from pairing. So fast a quench leaves more disorder than a real glass has, and the composition may really crystallise or unmix.", "cell": "Number 5 of 6. One cell's values scatter about the glass's.", "atoms_in_the_cell": {"La": 6, "O": 67, "Si": 5, "Zr": 24}, "structure": {"method": "A learned potential's quench, last relaxed in r²SCAN+rVV10 by our DFT code.", "cubic_cell_side_angstrom": 11.06, "positions_angstrom": {"La": [[10.73, 7.34, 9.24], [1.4, 8.19, 2.04], [8.1, 3.02, 4.03], [4.9, 9.25, 10.24], [6.03, 6.07, 4.28], [10.56, 10.89, 10.05]], "O": [[9.21, 1.09, 2.77], [0.09, 7.82, 6.71], [2.42, 6.26, 0.79], [7.47, 9.78, 2.51], [7.25, 0.35, 6.56], [0.78, 9.34, 8.79], [10.09, 9.39, 2.98], [8.68, 10.64, 0.35], [3.09, 9.58, 0.87], [3.69, 7.24, 8.48], [1.79, 4.38, 3.42], [7.99, 1.56, 8.82], [3.46, 8.97, 3.68], [8.73, 3.11, 1.01], [6.65, 9.02, 8.55], [4.06, 0.27, 6.14], [0.79, 7.18, 4.25], [8.38, 6.81, 8.07], [10.71, 8.72, 0.22], [9.7, 4.17, 8.7], [0.79, 3.27, 5.54], [4.65, 4.64, 0.49], [1.49, 10.6, 2.98], [5.79, 3.31, 5.13], [4.63, 8.32, 6.17], [5.57, 7.48, 2.39], [6.42, 2.13, 10.92], [4.95, 7.07, 10.72], [10.13, 6.86, 2.21], [4.09, 0.32, 3.0], [7.96, 7.19, 0.72], [5.65, 10.61, 0.97], [0.77, 3.72, 1.07], [8.15, 5.14, 5.22], [2.52, 6.69, 6.21], [4.67, 2.17, 8.33], [2.82, 2.04, 4.32], [9.71, 10.23, 5.34], [10.6, 5.38, 6.17], [4.39, 4.46, 3.07], [2.58, 3.87, 10.45], [5.08, 5.86, 6.57], [8.36, 7.44, 4.06], [6.07, 9.85, 4.57], [1.33, 0.58, 7.91], [7.12, 3.96, 7.87], [0.78, 0.75, 0.81], [7.5, 8.62, 6.3], [3.21, 3.99, 6.57], [9.88, 0.46, 7.65], [4.33, 10.14, 8.28], [4.71, 4.53, 9.07], [0.78, 0.53, 5.5], [7.5, 4.93, 10.76], [1.05, 3.19, 8.13], [10.39, 5.49, 10.79], [7.21, 5.12, 2.47], [1.78, 9.27, 5.74], [3.63, 2.41, 1.47], [6.47, 1.82, 2.84], [10.33, 2.33, 10.33], [9.07, 2.37, 6.36], [9.78, 4.44, 3.11], [3.42, 0.93, 10.28], [1.43, 5.67, 8.85], [9.33, 9.15, 8.28], [0.43, 2.07, 3.3]], "Si": [[1.33, 7.72, 5.66], [1.5, 2.98, 4.12], [7.97, 8.39, 7.84], [4.04, 7.06, 6.93], [8.39, 1.17, 7.33]], "Zr": [[3.32, 0.72, 8.14], [7.24, 0.72, 1.28], [8.68, 5.0, 7.2], [9.03, 8.75, 1.39], [1.49, 4.8, 6.92], [3.48, 5.82, 9.97], [2.86, 10.74, 4.57], [5.16, 3.82, 7.14], [5.71, 9.95, 6.68], [4.55, 2.81, 10.41], [0.12, 1.93, 6.9], [10.74, 0.07, 3.75], [0.52, 4.01, 10.03], [9.06, 5.36, 1.27], [5.2, 9.47, 2.76], [4.68, 2.54, 3.51], [9.93, 6.1, 4.23], [8.24, 3.22, 9.96], [6.15, 6.02, 0.87], [0.11, 9.9, 6.99], [2.77, 4.42, 1.61], [2.76, 0.44, 1.25], [8.13, 9.34, 4.44], [10.55, 2.28, 1.43]]}}, "density": {"method": "The volume that VASP's r²SCAN+rVV10 gave after the learned potential's quench.", "known_error": "It was 4% from the measured density (root mean square) in 45 oxide glasses and dense films.", "g_per_cm3": 5.2}, "thermal_conductivity": {"method": "Calculated by the harmonic theory of Allen and Feldman, in r²SCAN+rVV10 without spin, by our plane-wave PAW DFT code. That relaxed the cell's atoms again at its volume, to 0.003 eV/Å, and found its force constants by perturbation theory, at 500 eV and Γ. They were interpolated to 4×4×4 wavevectors, with the long-ranged forces of the Born charges. A mode's diffusivity sums its couplings to the others by the heat flux, and we gave that sum's delta function a Gaussian's standard deviation of 1.1 meV, which is four spacings of the lower half of the modes. The modes have Bose–Einstein statistics, and the structure is frozen at every temperature. Anharmonicity, the long free paths of sound waves, any electrons' heat and a film's interfaces are left out.", "known_error": "It usually reads low, and it failed its check on films. For about 55 bulk oxide glasses at room temperature, it gave a median 0.8 of the measured value, and 0.65 to 1.1 for eight in ten. About a quarter of those were measured as diffusivities, which we multiplied by our own heat capacities. For 19 oxide and nitride films the median was 0.8 too, but that range was 0.5 to 1.6, and it predicted the changes between one laboratory's films no better than assuming none. In–Zn and In–Ga–Zn oxides read 0.45 to 0.75, and no oxide of Hf or Zr could be checked. Other temperatures are nearly unchecked, and the cold values can be much lower still, as Si₃N₄'s was at 100 K.", "at_300_k_w_per_m_k": 0.892, "along_x_y_and_z_at_300_k_w_per_m_k": [0.873, 0.888, 0.916], "by_temperature_w_per_m_k": {"100 K": 0.436, "150 K": 0.615, "200 K": 0.742, "250 K": 0.831, "300 K": 0.892, "400 K": 0.968, "500 K": 1.01, "600 K": 1.03}}, "dielectric_response": {"method": "Perturbation theory in r²SCAN+rVV10 by our DFT code, on a shifted 2×2×2 mesh, with the ions' part from the harmonic modes at Γ. One soft mode can dominate that part in a cell.", "known_error": "These weren't themselves checked against measurements. In 356 oxide cells both constants were a median 2% above those of a method in VASP, whose static constant erred by about 25% against measured oxides. That one was 1.6 to 1.8 times too high for five of nine films with much La or Zr, and only 0.4 to 0.6 of the four highest measured constants, those of Nb₂O₅, SrTa₂O₆, LaLuO₃ and a bismuth borate.", "electronic_dielectric_constant": 4.23, "static_dielectric_constant": 21.5, "mean_born_charges_e": {"La": 4.3, "O": -2.44, "Si": 3.54, "Zr": 5.0}}, "run_times": ["r²SCAN+rVV10 relaxation, perturbation theory with a field and Allen–Feldman sums in our DFT code (102 atoms): 630 s on 16 vCPUs (AMD EPYC)."]}